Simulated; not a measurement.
{"formula": "Sc3Ir3Ge2Si", "space_group": "P-62m", "property": "Mössbauer parameters", "of": {"nucleus": "193Ir"}, "method": {"name": "r²SCAN", "program": "dft", "known_error": "These runs use's own PAW data, which differ from the ground state's."}, "notes": ["Spin–orbit coupling is left out, which can move the gradients at and beside Ir. In our tests it moved some heavy elements' by next to nothing, and Bi's in Bi₂Se₃ by over half."], "structure": {"cell": {"a": 6.645, "c": 3.779}, "sites": [["Sc", "3f", 0.414, 0, 0], ["Ir", "3g", 0.7589, 0, 0.5], ["Ge", "2d", "1/3", "2/3", 0.5], ["Si", "1a", 0, 0, 0]], "relaxed_in": "r²SCAN", "starting_structure": "a guess, made by putting other elements into another crystal's structure, and relaxing or resizing it with learned potentials"}, "values": {"sites": {"Ir": {"isomer_shift_mm_per_s": 0.01, "quadrupole_splitting_mm_per_s": 1.58, "Vzz_1e21_V_per_m2": 10.2, "asymmetry": 0.16, "Vzz_axis": "along c"}}}, "ground_state": {"method": "r²SCAN", "program": "dft", "energy_above_hull_meV_per_atom": 0, "magnetic_order": "none"}, "notes_on_the_results": {"notes": ["The parameters are for atoms at rest. Velocities are for the γ ray of 73 keV. The splitting has the sign of eQVzz, for the ground level's tabulated quadrupole moment Q of +751 mb (Stone, IAEA, INDC(NDS)-0833, 2021).", "By Löwdin's projections in the DFT code, Ir's d orbitals hold 8.07 electrons, and dxy + dx²−y² − (dxz + dyz)/2 − dz² is −0.19, with z along the axis of Vzz. These counts move charge from anions to cations, so they compare only between sites with like neighbours, and to about 0.03 electron. A positive imbalance makes Vzz more positive, but uneven p orbitals, which aren't counted, often outweigh it.", "The isomer shift is against Ir metal, from the density at the nucleus by a straight line that is fitted to the measured shifts of 7 sites. So few sites make the known error itself unsure, and five of them are complex ions, which we calculated in salts of our own choice."]}, "run_times": {"this_property": ["r²SCAN single point with electric field gradients (9 atoms, 3,234 k-points): 2.0 min on 4 vCPUs (Intel Xeon).", "r²SCAN single point with electric field gradients on a coarser k-mesh as a check (9 atoms, 1,700 k-points): 79 s on 4 vCPUs (Intel Xeon).", "r²SCAN single point (9 atoms, 832 k-points): 33 s on 4 vCPUs (AMD EPYC).", "Together these used 15 vCPU-minutes."]}}